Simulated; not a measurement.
{"formula": "Y3AuAl3Sn2", "space_group": "P-62m", "property": "relaxed structure and formation energy", "method": {"name": "r²SCAN", "program": "our DFT code", "known_error": "On alloys and other crystals with few anions or none in our tests, it missed measured formation enthalpies by 0.05 eV per atom and volumes by 1.5% on average. Its competing phases and elements may have used any of our builds. Put on one zero, their energies agreed within 0.13 meV per atom in nine of ten, but about one magnetic run in fifty ended in another state."}, "notes": ["A learned potential took the relaxation's first steps, and DFT finished it. No distortion of lower symmetry was looked for, except any that an order of spins or orbitals brings, so the crystal may be unstable against one.", "The values with spin–orbit coupling rest on a further run, with no atom moved. All the others leave it out. In our tests on six compounds, our DFT code and VASP differed by 0.01 eV per atom on average in the coupling's effect on the formation energy.", "The hull is built from a list of measured and predicted phases of these elements, in the same method. Most of those were relaxed by a learned potential and then loosely by DFT, which in a few left the potential's cell as it was.", "In our tests the cohesive energies of 22 transition metals missed by 0.4 eV per atom on average, and a compound carries its elements' errors in proportion.", "The states at the Fermi level are averaged over about 0.1 eV.", "The formation energy is relative to hcp Y (ferromagnetic in r²SCAN, unlike the real metal; the moments lower that metal by about 40 meV per Y atom), fcc Au, fcc Al and grey Sn.", "Our list of phases has no other structure of this formula, so none was compared.", "r²SCAN puts grey tin, the reference for Sn, about 0.1 eV per atom too far below white tin, the metal (against the real difference in Mehl et al., arXiv:2010.07168). So a metal's formation energy can be about 0.1 eV too high for each Sn atom, as our fit to measured intermetallics also finds, with a wide scatter. That changes its energy above the hull only where elemental Sn is a competing phase."], "values": {"formation_energy_eV_per_atom": -0.698, "energy_above_hull_meV_per_atom": 42, "cohesive_energy_eV_per_atom": 4.37, "band_gap_eV": 0.0, "states_at_fermi_level_per_eV_per_atom": 0.45, "unenhanced_sommerfeld_coefficient_mJ_per_K2_per_mol_of_atoms": 1.05, "density_g_per_cm3": 6.43, "volume_Å3_per_atom": 22.45, "magnetic_order": "none", "formation_energy_with_spin_orbit_eV_per_atom": -0.709, "band_gap_with_spin_orbit_eV": 0.0, "states_at_fermi_level_with_spin_orbit_per_eV_per_atom": 0.45, "dimensions_of_bonding": 3, "is_polar": false, "nearest_neighbours_Å": {"Au–Al": 2.73, "Al–Sn": 2.92, "Y–Au": 2.93}, "neighbours": {"Y": "1 Au at 2.93 Å, 4 Sn at 3.12 Å and 6 Al (4 at 3.34 and 2 at 3.50 Å)", "Au": "6 Al at 2.73 Å and 3 Y at 2.93 Å", "Al": "2 Au at 2.73 Å, 2 Al at 2.86 Å, 2 Sn at 2.92 Å and 6 Y (4 at 3.34 and 2 at 3.50 Å)", "Sn": "3 Al at 2.92 Å and 6 Y at 3.12 Å"}, "shortest_distances_of_other_pairs_Å": {"Y–Y": 3.88}, "lowest_mixture_of_other_formulas": [{"formula": "YAuAl3", "space_group": "I4mm", "share_of_atoms": 0.556, "formation_energy_eV_per_atom": -0.65, "structure_is_by_analogy": true}, {"formula": "YSn", "space_group": "Cmcm", "share_of_atoms": 0.444, "formation_energy_eV_per_atom": -0.853, "structure_is_by_analogy": true}], "energy_above_that_mixture_meV_per_atom": 42}, "structure": {"cell": {"a": 7.323, "c": 4.351}, "sites": [["Y", "3f", 0.3995, 0, 0], ["Au", "1a", 0, 0, 0], ["Al", "3g", 0.7744, 0, 0.5], ["Sn", "2d", "1/3", "2/3", 0.5]], "relaxed_in": "r²SCAN", "before_relaxation": {"source": "a calculated one from the Alexandria database", "space_group": "P-62m", "cell": {"a": 7.365, "c": 4.359}, "sites": [["Y", "3f", 0.3997, 0, 0], ["Au", "1a", 0, 0, 0], ["Al", "3g", 0.7728, 0, 0.5], ["Sn", "2d", "1/3", "2/3", 0.5]]}}, "notes_on_the_results": {"notes": ["No lower state came from starting with parallel or opposed spins."]}, "run_times": {"relaxation_and_ground_state": ["The learned potential PET-MAD, first guess at the structure, which DFT may not use (9 atoms): 17 s on 4 vCPUs (AMD EPYC).", "Our DFT code, r²SCAN single point, 9 runs: from 12 s (9 atoms, 200 k-points, light settings) to 45 s (18 atoms, 100 k-points, spin-polarised, light settings) on 4 vCPUs (Intel Xeon), summing to 3.7 min.", "Our DFT code, r²SCAN single point, 3 runs (18 atoms, spin-polarised, light settings): from 15 s (144 k-points) to 22 s (100 k-points) on 16 vCPUs, summing to 55 s.", "Our DFT code, r²SCAN relaxation (9 atoms, 225 k-points, 5 steps): 32 s on 4 vCPUs (Intel Xeon).", "Our DFT code, r²SCAN single point with band energies (9 atoms, 243 k-points, bands at 116 k-points): 13 s on 16 vCPUs (Intel Xeon).", "Our DFT code, r²SCAN single point with density of states (9 atoms, 112 k-points, 896-point k-mesh for the density of states): 21 s on 4 vCPUs (Intel Xeon).", "Our DFT code, r²SCAN+SOC single point with density of states (9 atoms, 112 k-points, 896-point k-mesh for the density of states): 29 s on 16 vCPUs (Intel Xeon).", "Together these used 45 vCPU-minutes."]}}